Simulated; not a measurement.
{"step": "RhCl(PF3)2* + AlH2* → Rh(PF3)2* + AlH2Cl*", "face": "RhAl(110)", "about": "Part of a network of reactions for the thermal atomic layer deposition of RhAl on itself. The slab was cut from the crystal at rev-vdW-DF2's lattice (a = 2.990 Å), and is 6.4 Å thick, with its lowest 50% of atoms held and Al and Rh outermost. In rev-vdW-DF2 it had the lowest surface energy of 8 endings of 5 low-index faces that aren't polar, each in its smallest cell, at chemical potentials midway between those of the film's equilibria with its two neighbouring solids. In rev-vdW-DF2's tests of this slab with Cl, CO and an adatom, a finer k-mesh than the energies' moved an energy of adsorption by up to 0.04 eV (2.3%), a wider cell (where the site was the same) by 0.009 eV (0.5%), and more held layers by 0.06 eV (3.7%), where the percentages are of those energies' mean size.", "method": "Plane-wave PAW DFT in our DFT code. rev-vdW-DF2 made the structures and vibrations, from starts that learned potentials proposed, and r²SCAN+rVV10, optB88-vdW and RPBE are single points on those structures. optB88-vdW is close kin to rev-vdW-DF2, so their agreement shows little, and RPBE has no dispersion, so it binds large fragments too weakly. A star marks what is adsorbed. Each fragment is alone in its cell on a clean face, where a film that grows is crowded and rough. Energies are electronic, with no zero-point energy unless they say so. The slab is Al56Rh56, with its lowest 56 atoms held, in a cell of 1.77 nm² by 25 Å, with a dipole correction. Its k-mesh is 2×2 shifted for structures and 2×2 shifted for energies, which are extrapolated from a Gaussian smearing of 0.2 eV. Each energy had a search for lower electronic states. rev-vdW-DF2's also tested for a magnet, and the other methods have spin only where it found one. Wavenumbers are with the slab held still, so by the reduced mass the stretch of a bond to one of its atoms is too low, by up to about half where that atom is much the lighter. Reactants and products are each at their lowest found, and apart, from runs that aren't among those timed here. For a metal complex that any cycle doses, a whole silane, H2, O2, O3 and N2O, that is only among the forms in which it lands from the gas. Atoms count as bonded within 1.22 times the sum of their covalent radii plus 0.1 Å, and hollows of different stacking aren't told apart.", "search": "The learned potential PET-MAD began 18 scans and 40 guesses with the bonds half made, and refined the lowest, which it also tried at 24 other places. Another learned potential climbed from 32 copies of the lowest tops. A second search began from a low pose of RhCl(PF3)2* that DFT had relaxed. DFT tried 2 of the lowest paths, and a lower one may exist. Moves between sites and conformers are taken to be faster than the step. One calculator jumped between all these structures, which is the likely cause of any warning on its trajectory's energy.", "known_errors": ["Against 15 barriers of small molecules on Ru, Rh, Ir and NiAl, derived from measurements (three are those of functionals that match molecular beams, one of them RPBE), the mean absolute error was 0.41 eV (46% of the mean size) in rev-vdW-DF2, 0.50 (55%) in r²SCAN+rVV10, 0.35 (39%) in optB88-vdW and 0.16 (18%) in RPBE. On average rev-vdW-DF2 put the 7 from the gas 0.56 eV (77%) too low, the 5 splittings on the surface 0.29 eV (31%) too low and the 3 recombinations 0.28 eV (22%) too high. In rev-vdW-DF2, 29 differences between them of over 0.2 eV (0.87 on average) were 58% off, and 86% had the right sign. So rev-vdW-DF2 missed our pass mark (0.2 eV and 25%, with differences under 50% off and 85% right in sign). RPBE met it. Trends between faces are barely tested. No measured case had a halogen, a precursor or a large ligand, or was on Mo or a silicide.", "In all 26 whole reactions that were checked against tabulated enthalpies (of metal halides, carbonyls and RuO₄), all four methods put the way from the gaseous precursor to the film too far uphill, by a mean 1.6 to 1.9 eV a molecule (47% to 57% of the mean size). Their spread doesn't show this error, and how it's shared among the steps is unknown.", "A random 162 steps were searched again on PET-MAD alone, about three times as hard and from another seed. In rev-vdW-DF2 its top was over 0.1 eV lower (about 14% of a typical barrier) in 24, and that much higher in 11. Only 10 of the lower ones were converged saddles that lead to the products, and those were at most 0.5 eV lower.", "As a test of the program alone, VASP made r²SCAN+rVV10 single points on the same structures for 1099 steps of smaller fragments without spin. Its barriers differed from our DFT code's by a mean 0.004 eV (0.6% of their mean size), and by at most 0.03."], "outcome": "In DFT a rough band between a minimum of the reactants and one of the products showed no saddle above both, so the top is the highest minimum on it.", "top_above_the_reactants_eV": {"r²SCAN+rVV10": 0.77, "optB88-vdW": 0.59, "RPBE": 0.76}, "reaction_energy_eV": {"rev-vdW-DF2": -1.43, "r²SCAN+rVV10": -1.55, "optB88-vdW": -1.39, "RPBE": -1.66, "range": "0.27 eV, 18% of their mean size (0.16 eV without RPBE)", "signs": "agree"}, "rates": {"about": "By transition-state theory, at kT/h over the highest in free energy of the top and the two sides, with no tunnelling, diffusion or count of equivalent paths. Where two fragments meet, a constant is per site, and is to be multiplied by both coverages. The adsorbate's atoms vibrate harmonically on a rigid slab, with imaginary modes and those under 50 cm⁻¹ raised to that, which understates the entropy of what is loosely bound.", "°C": [200, 300, 400], "forward": {"rev-vdW-DF2_zero_point_change_to_the_top_eV": 0.01, "rev-vdW-DF2_prefactor_over_the_top_at_300_°C_per_s": "1.3e+13", "log10_rate_constant_per_s": {"rev-vdW-DF2": [5.8, 7.1, 8.0], "r²SCAN+rVV10": [4.7, 6.3, 7.3], "optB88-vdW": [6.6, 7.8, 8.7], "RPBE": [4.8, 6.3, 7.4], "range": [1.9, 1.5, 1.4], "range_without_RPBE": [1.9, 1.5, 1.4]}}, "backward": {"rev-vdW-DF2_zero_point_change_to_the_top_eV": 0.01, "rev-vdW-DF2_prefactor_over_the_top_at_300_°C_per_s": "5.4e+12", "log10_rate_constant_per_s": {"rev-vdW-DF2": [-9.8, -5.9, -3.0], "r²SCAN+rVV10": [-12.2, -7.8, -4.7], "optB88-vdW": [-8.6, -4.8, -2.1], "RPBE": [-13.3, -8.7, -5.5], "range": [4.7, 3.9, 3.4], "range_without_RPBE": [3.6, 3.0, 2.6]}}}, "in_rev-vdW-DF2": {"apart": {"RhCl(PF3)2*": "Rh to 2 Al and 2 Rh; Cl to 1 Rh", "AlH2*": "Al to 2 Al and 2 Rh; H to 1 Rh", "AlH2Cl*": "Al to 2 Al and 2 Rh; H to 1 Rh (×2)", "Rh(PF3)2*": "Rh to 2 Al and 2 Rh"}, "along_the_path": {"before": {"eV_against_the_top_on_the_structures_mesh": 0.0, "parting_Rh1–Cl2_Å": 2.54, "forming_Cl2–Al11_Å": 4.14, "bonded": "Rh to 2 Al and 2 Rh; Cl to 1 Rh; Al to 2 Al and 2 Rh; H to 1 Al"}, "top": {"eV_against_the_top_on_the_structures_mesh": 0.0, "parting_Rh1–Cl2_Å": 2.54, "forming_Cl2–Al11_Å": 4.14, "bonded": "Rh to 2 Al and 2 Rh; Cl to 1 Rh; Al to 2 Al and 2 Rh; H to 1 Al"}, "after": {"eV_against_the_top_on_the_structures_mesh": -0.77, "parting_Rh1–Cl2_Å": 4.1, "forming_Cl2–Al11_Å": 2.26, "bonded": "Rh to 2 Al and 2 Rh; Cl to 1 Rh; Al to 1 Al and 1 Rh; H to 1 Al"}}, "at_the_top": {"bonds_to_the_slab_Å": {"Rh1–Al(s)": [2.46, 2.5], "Rh1–Rh(s)": [2.81, 3.02], "Cl2–Rh(s)": [2.45], "Al11–Rh(s)": [2.48, 2.63], "Al11–Al(s)": [2.6, 3.15], "H13–Al(s)": [1.78]}, "own_bonds_Å": {"Rh1–Cl2": 2.54, "Rh1–P4": 2.18, "F3–P4": 1.6, "P4–F5": 1.58, "P4–F6": 1.58, "Rh1–P8": 2.24, "F7–P8": 1.59, "P8–F9": 1.58, "P8–F10": 1.59, "Al11–H12": 1.59, "Al11–H13": 1.78}, "bader_charge_e": -0.9, "bader_charges_e": {"Rh1": -0.74, "Cl2": -0.49, "F3": -0.82, "P4": 2.38, "F5": -0.8, "F6": -0.79, "F7": -0.81, "P8": 2.37, "F9": -0.79, "F10": -0.81, "Al11": 1.89}, "work_function_eV": {"clean": 5.02, "with_it": 5.39}, "d_band_centre_of_the_bonded_atoms_when_clean_eV": -1.62, "largest_move_of_a_slab_atom_Å": 0.14, "wavenumbers_cm-1": "15 30 38 41 45 58 61 74 86 106 115 146 165 167 181 195 207 229 230 272 294 329 336 344 357 379 430 469 489 542 750 774 791 799 811 828 1124 1245 1872", "structure_Å": "Rh1 0.00 0.00 1.86; Cl2 1.91 -1.64 2.26; F3 0.69 3.21 2.63; P4 -0.03 1.84 3.02; F5 -1.42 2.48 3.44; F6 0.59 1.74 4.47; F7 -2.96 -0.91 3.16; P8 -1.40 -1.20 3.14; F9 -1.15 -1.11 4.70; F10 -1.48 -2.79 3.05; Al11 4.75 1.35 1.90; H12 4.87 0.95 3.43; H13 3.63 2.73 1.86; Al(s) 1.26 1.05 -0.03; Al(s) -1.34 -0.75 -0.06; Rh(s) -1.28 1.86 -0.14; Rh(s) 1.22 -1.61 -0.10; Al(s) 3.60 2.79 0.08; Al(s) 6.10 -0.78 0.00; Rh(s) 6.09 1.80 -0.14; Rh(s) 3.71 0.12 -0.18"}}, "notes": ["Whatever has over nine atoms other than H is in a wider cell than the rest. Each energy is taken against its own cell's clean slab.", "Another path has a saddle in rev-vdW-DF2, at +0.10 eV from this top."], "run_times": ["a search for a fragment's poses with the learned potential PET-MAD (122 atoms): 1,230 s on 16 vCPUs (AMD EPYC).", "a search for a step's saddles with the learned potential PET-MAD, 2 runs (125 atoms): 1,058 to 5,047 s each on 16 vCPUs (AMD EPYC).", "rev-vdW-DF2 search for a saddle and its ends in our DFT code, with the learned potential PET-MAD choosing the steps, 3 runs (125 atoms): 2,949 to 6,423 s each on 16 vCPUs (AMD EPYC, Intel Xeon).", "rev-vdW-DF2 relaxation of a slab in our DFT code (112 atoms): 67 s on 16 vCPUs (AMD EPYC).", "rev-vdW-DF2 single point on a slab in our DFT code, with a search for lower electronic states, 3 runs (112 to 125 atoms): 44 to 1,080 s each on 16 vCPUs (AMD EPYC, Intel Xeon).", "r²SCAN+rVV10 single point on a slab in our DFT code, with a search for lower electronic states, 2 runs (112 to 125 atoms): 207 to 503 s each on 16 vCPUs (AMD EPYC, Intel Xeon).", "optB88-vdW single point on a slab in our DFT code, with a search for lower electronic states, 2 runs (112 to 125 atoms): 46 to 58 s each on 16 vCPUs (AMD EPYC).", "RPBE single point on a slab in our DFT code, with a search for lower electronic states, 2 runs (112 to 125 atoms): 45 to 121 s each on 16 vCPUs (AMD EPYC, Intel Xeon).", "searches for saddles and their ends with a learned potential, and not DFT (125 atoms): 20 s on one shared H100.", "rev-vdW-DF2 force constants of an adsorbate by finite differences in our DFT code, 3 runs (125 atoms): 563 to 784 s each on 16 vCPUs (AMD EPYC)."]}